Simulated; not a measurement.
{"formula": "MgHg2", "space_group": "I4/mmm", "property": "Bader charges", "method": {"name": "r²SCAN, with Bader's analysis of the density", "program": "our DFT code", "known_error": "In our tests on over 100 crystals, our DFT code's and VASP's mean charges of an element differed by 0.01 e in the median, and by about 0.3 e at most, in perchlorates, where our DFT code's match a calculation with all the electrons."}, "notes": ["A Bader charge is not an oxidation state: in a salt it's usually smaller, and in an alloy it also counts how the atoms share the space.", "Our own script averages the atoms' charges, and gives any maximum of the density on a bond between two like atoms of a non-metal or metalloid to those atoms.", "Electrons between the atoms, as in an electride, count as an atom's unless the density has a maximum there.", "The values leave out spin–orbit coupling."], "values": {"mean_charges_e": {"Mg": 1.55, "Hg": -0.78}, "mean_basin_volumes_Å3": {"Mg": 7.3, "Hg": 29.0}}, "structure": {"cell": {"a": 3.866, "c": 8.725}, "sites": [["Mg", "2a", 0, 0, 0], ["Hg", "4e", 0, 0, 0.3329]], "relaxed_in": "r²SCAN", "starting_structure": "a measured one from the Crystallography Open Database"}, "ground_state": {"method": "r²SCAN", "program": "our DFT code", "energy_above_hull_meV_per_atom": 19, "magnetic_order": "none"}, "run_times": {"this_property": ["Our DFT code, r²SCAN single point with Bader charges (3 atoms, 3,200 k-points): 14 s on 4 vCPUs (AMD EPYC)."]}}